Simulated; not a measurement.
{"formula": "Ag4Br5F2", "space_group": "C2/m", "property": "one free layer's structure and bands, and the energy to peel it off the crystal", "method": {"name": "r²SCAN+rVV10", "program": "dft", "known_error": "Layers with moments or a Hubbard U are all but untested against measurement, and in our tests of r²SCAN+rVV10 on others its exfoliation energies lay within the wide scatter of measurements for three crystals and 35% under the one measurement for a fourth, and of gapless layers only graphene has been compared, whose work function it put 0.3 eV too low."}, "notes": ["The layer's values leave out spin–orbit coupling.", "The free layer keeps the order of spins that it has within the crystal, though the crystal as a whole is antiferromagnetic, and no other was tried.", "Without a Hubbard U, r²SCAN can turn an insulating oxide or halide with moments into a metal, so the real layer may have a gap.", "The layer was relaxed with about 14 Å of vacuum between its images, keeping its symmetry, and wasn't tested for distortions or unstable vibrations. Its cell is converged to about 0.3% by its stress, with any steps made between relaxations in fixed cells.", "The space group and the ground state are the bulk crystal's, as are the sizes of the errors in the later notes, though their warnings about the method hold for the layer too.", "The remaining notes are on the crystal's structure and ground state.", "Without a U, r²SCAN+rVV10 can turn an insulating oxide or halide with moments into a metal.", "r²SCAN+rVV10 can give a metal moments that are too large, or that the real one lacks, and can choose the wrong order."], "caution": "Some of these results are doubtful; see the notes after them.", "values": {"exfoliation_energy_meV_per_Å2": 21.1, "exfoliation_energy_meV_per_atom": 47, "layer_band_gap_eV": 0.0, "layer_states_at_fermi_level_per_eV_per_atom": 0.41, "layer_work_function_eV": 6.23, "layer_magnetic_order": "ferrimagnetic", "layer_net_moment_μB_per_formula_unit": 0.36, "layer_thickness_between_outermost_nuclei_Å": 7.37, "layer_strain_when_freed_percent": -0.3, "layer_spacing_in_the_crystal_Å": 10.5, "shortest_contact_between_layers_Å": 3.28}, "structure": {"free_layer": {"layer_group_in_its_standard_setting": "c2/m11", "cell": {"a": 3.71, "b": 12.978, "gamma": 90.0}, "columns": ["element", "x", "y", "height_Å", "moment_within_its_sphere_μB"], "atoms": [["Ag", 0.0, 0.7461, -3.525, 0.22], ["Ag", 0.5, 0.2461, -3.525, -0.22], ["Ag", 0.0, 0.3615, -0.613, 0.09], ["Ag", 0.5, 0.8615, -0.613, 0.09], ["Ag", 0.0, 0.6385, 0.613, 0.09], ["Ag", 0.5, 0.1385, 0.613, 0.09], ["Ag", 0.0, 0.2539, 3.525, -0.22], ["Ag", 0.5, 0.7539, 3.525, 0.22], ["Br", 0.0, 0.1098, -3.683, -0.17], ["Br", 0.5, 0.6098, -3.683, 0.17], ["Br", 0.0, 0.3854, -3.646, -0.15], ["Br", 0.5, 0.8854, -3.646, 0.15], ["Br", 0.0, 0.0, 0.0, 0.09], ["Br", 0.5, 0.5, 0.0, 0.09], ["Br", 0.0, 0.6146, 3.646, 0.15], ["Br", 0.5, 0.1146, 3.646, -0.15], ["Br", 0.0, 0.8902, 3.683, 0.17], ["Br", 0.5, 0.3902, 3.683, -0.17], ["F", 0.0, 0.7672, -1.113, 0.03], ["F", 0.5, 0.2672, -1.113, 0.03], ["F", 0.0, 0.2328, 1.113, 0.03], ["F", 0.5, 0.7328, 1.113, 0.03]], "relaxed_in": "r²SCAN+rVV10"}, "bulk_crystal": {"cell": {"a": 13.011, "b": 3.721, "c": 10.584, "beta": 97.35}, "sites": [["Ag", "4i", 0.2082, 0, 0.661], ["Ag", "4i", 0.3669, 0, 0.0567], ["Br", "2a", 0, 0, 0], ["Br", "4i", 0.155, 0, 0.35], ["Br", "4i", 0.431, 0, 0.3342], ["F", "4i", 0.2224, 0, 0.8949]], "relaxed_in": "r²SCAN+rVV10", "starting_structure": "a calculated one from the Alexandria database"}}, "ground_state": {"method": "r²SCAN+rVV10", "program": "dft", "energy_above_hull_meV_per_atom": 8, "magnetic_order": "antiferromagnetic"}, "notes_on_the_results": {"notes": ["The cell given is the layer's magnetic one, with 2 times the area of its chemical cell.", "The shortest contact between the crystal's layers is Ag–Br, which may be partly a chemical bond, unlike those in the van der Waals crystals of our tests.", "The remaining notes are on the crystal's structure and ground state.", "The crystal's relaxation began in space group P-1 with 11 atoms in the primitive cell, and ended within 0.03 Å of the higher symmetry of space group C2/m."]}, "run_times": {"this_property": ["r²SCAN+rVV10 single point, 12 runs (22 atoms, spin-polarised): from 45 s (75 k-points, cell with vacuum) to 5.7 min (525 k-points) on 16 vCPUs, summing to 34 min.", "r²SCAN+rVV10 relaxation in a fixed cell, 4 runs (22 atoms, 75 k-points, spin-polarised, cell with vacuum): from 1.7 min to 4.1 min (both of those: 6 steps) on 16 vCPUs (Intel Xeon), summing to 12 min.", "r²SCAN+rVV10 single point with band energies (22 atoms, 75 k-points, bands at 87 k-points, spin-polarised, cell with vacuum): 1.8 min on 16 vCPUs (Intel Xeon).", "Together these used 13 vCPU-hours."]}}